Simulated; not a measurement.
{"formula": "Fe2Co2Ni5", "space_group": "C2/m", "property": "electric field gradients and quadrupole couplings", "method": {"name": "r²SCAN", "program": "our DFT code", "known_error": "In our tests on 74 crystals, none a known magnet or with a U, 83 quadrupole couplings lay typically 10% from the measured ones, but small ones can be far off, and in four salts with nearly degenerate d orbitals Fe's Mössbauer splittings were mostly 1.6 to 3 times too large."}, "notes": ["The gradients are for atoms at rest. Vzz is the tensor's principal value of largest size. A coupling is the size of eQVzz/h, for the isotope's tabulated quadrupole moment Q (Stone, IAEA, INDC(NDS)-0833, 2021). A site's number counts its element's sites in the structure's order.", "The gradients are those of the magnetic state, whose order, uneven filling of the orbitals or slight distortion can give a site a gradient or an asymmetry that the structure's symmetry forbids. Where it makes a site's atoms differ, the largest is given. An NQR line leaves out the hyperfine field of that order, which would split it.", "The remaining notes are on the crystal's structure and ground state.", "r²SCAN puts the magnetic metals Cr, Fe and Co too low in energy beside many of their compounds, so one that has been made can seem unstable, most of all where that element is among its competing phases.", "r²SCAN can give a metal moments that are too large, or that the real one lacks, and can choose the wrong order."], "caution": "Some of these results are doubtful; see the notes after them.", "values": {"sites": {"Fe": {"Vzz_1e21_V_per_m2": -1.03, "asymmetry": 0.74}, "Co": {"Vzz_1e21_V_per_m2": -3.09, "asymmetry": 0.41, "Vzz_axis": "along its bonds to Fe and Ni", "isotope": "59Co", "quadrupole_coupling_size_MHz": 31.4, "highest_NQR_line_MHz": 6.61}, "Ni1": {"Vzz_1e21_V_per_m2": 0.71, "asymmetry": 0.66, "isotope": "61Ni", "quadrupole_coupling_size_MHz": 2.78, "highest_NQR_line_MHz": 1.49}, "Ni2": {"Vzz_1e21_V_per_m2": -1.48, "asymmetry": 0.98, "isotope": "61Ni", "quadrupole_coupling_size_MHz": 5.78, "highest_NQR_line_MHz": 3.32}, "Ni3": {"Vzz_1e21_V_per_m2": -1.41, "asymmetry": 0.17, "isotope": "61Ni", "quadrupole_coupling_size_MHz": 5.53, "highest_NQR_line_MHz": 2.78}}}, "structure": {"cell": {"a": 10.535, "b": 3.466, "c": 5.682, "beta": 109.09}, "sites": [["Fe", "4i", 0.4403, 0, 0.6695], ["Co", "4i", 0.224, 0, 0.3236], ["Ni", "2a", 0, 0, 0], ["Ni", "4i", 0.1106, 0, 0.6691], ["Ni", "4i", 0.3326, 0, 0.9985]], "relaxed_in": "r²SCAN", "starting_structure": "a calculated one from the Alexandria database"}, "ground_state": {"method": "r²SCAN", "program": "our DFT code", "energy_above_hull_meV_per_atom": 67, "magnetic_order": "ferromagnetic"}, "notes_on_the_results": {"notes": ["By Löwdin's projections, Co's d orbitals hold 7.76 electrons, and dxy + dx²−y² − (dxz + dyz)/2 − dz² is −0.11, with z along the axis of Vzz. These counts move charge from anions to cations, so they compare only between sites with like neighbours, and to about 0.03 electron. A positive imbalance makes Vzz more positive, but uneven p orbitals, which aren't counted, often outweigh it.", "The gradient at Ni1, Ni2 and Ni3 is less sure than the known error says. In our repeats of gradients over 0.3 × 10²¹ V/m² that passed our other checks, our DFT code's and VASP's sizes differed by over a quarter at 17 of 48 sites of Ni and 12 of 44 of Ir, against 4% of all others.", "At Fe, Ni1, Ni2 and Ni3, a coarser mesh of k-points may change the gradient by up to a quarter, or by 0.04 × 10²¹ V/m² where it is small.", "Where the asymmetry is near 1, Vzz's sign and axis say little."]}, "run_times": {"this_property": ["Our DFT code, r²SCAN single point with electric field gradients, 2 runs (9 atoms, spin-polarised): 4.8 min (2,112 k-points) and 10 min (4,500 k-points) on 16 vCPUs (Intel Xeon).", "Our DFT code, r²SCAN single point (9 atoms, 972 k-points, spin-polarised): 60 s on 16 vCPUs (AMD EPYC).", "Together these used 4.3 vCPU-hours."]}}